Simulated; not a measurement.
{"film": "amorphous InGaZnO₄ of low density (5.24 g/cm³)", "defect": "one H in an oxygen vacancy", "series": "Single H atoms in oxygen vacancies in amorphous InGaZnO₄ of low density (5.24 g/cm³), from site to site", "method": "Plane-wave PAW DFT in our DFT code, at the one k-point (¼, ¼, ¼) and at the film's own fixed lattice. r²SCAN found the structures, with the middle of a smooth cutoff at 330 eV in the searches and then at 540 eV. HSE06, DD-PBE0 and HISS are single points at those structures, at 510 eV. DD-PBE0 has 1/ε∞ = 0.307 of exact exchange, by the film's calculated ε∞, and HISS is a double range-separated hybrid. An even number of electrons was relaxed without spin, and then tested for a lower magnetic state in r²SCAN, but in the hybrids only at saddles with a narrow gap. \"HSE06, relaxed\" is no single point, but has each structure converged again in HSE06. At each charge DFT relaxed starting structures about the site, and for a full shell that stayed there a learned potential proposed more. The lowest form at the site was taken, which needn't be the lowest in the cell. Where hops were searched, it then settled, step by step, into any lower minimum that it reaches with its electrons kept, either over less than 0.2 eV or, if that minimum is no hop away, by a way no higher than its lowest hop. Values are for the settled form unless they say otherwise. Only forms with the H on metal were searched, and a hydroxyl beside trapped electrons may lie lower. Further electrons count as the defect's if a metal within 4.2 Å of the H has a good share of them, so their trap may be a new bond beside it. Some starts at −1 moved metals or an O by 1 to 3 Å to make room for one, and how fast such a form arises is unknown. The learned potential followed up only the first round of those starts, and only where that gave a new or lower form. A formation energy has the Fermi level at the conduction edge, counts O from ½O₂ and H from ½H₂ at rest, and has Kumagai and Oba's correction for a charge's images. A level (q/q′) is the Fermi level at which those charges tie. Levels are counted from the same method's conduction edge in the perfect cell, with its atoms at rest, so a negative one is in the gap and a positive one in the band. That edge is at Γ, from a 2×2×2 mesh. Electrons that spread over more than a quarter of the atoms are the band's, and give no value. Atoms' shares and charges, lengths and harmonic wavenumbers are r²SCAN's. A free energy adds the ideal gas and three modes for each atom that comes or goes, and no other change in the film's vibrations or edges. To see whether the glass itself had relaxed, each full shell's form was undone, with any missing O put back in the best of up to 25 holes. A form one hop away wasn't, and may include such a gain. It's the end of one of the lowest few hops, and others may end lower. In, Ga and Zn count as bonded to O within 2.65, 2.35 and 2.5 Å, and to H within 2.45, 2.2 and 2.25. A bond to O is broken or made if it passes that by 0.15 Å on both sides. Coordinates are in Å from the O, the vacant site, the H or the middle of two H.", "film's_making": "The film is modelled by 8 cubic, periodic and stoichiometric cells of 168 atoms, with no surface and no hydrogen of their own. A learned potential cooled each from a melt, at 10 K/ps from 1,900 to 700 K, in a swollen box that it then released, which left it less dense, with wider voids. r²SCAN relaxed the cells to zero pressure, though a cube keeps a shear stress of about 1 GPa, and aged them: it put a vacancy (neutral, and +2) or a proton at each O, or a hydride beside each metal atom, relaxed, undid that and relaxed again, and kept any form that was over 0.04 eV lower with no O–O or metal–metal bond. A wider search can still find lower ones. A sputtered or ALD film isn't made so, and its structure may differ.", "known_errors": "At 34 sites r²SCAN's search was repeated with twice the effort and another seed. Of their 60 forms, 49 kept their energy within 0.05 eV. Seven came out lower, by up to 0.4 eV (about 30% of r²SCAN's gap), and four higher, by up to 0.75. Forms in five compositions were relaxed again in cells eight times as large, in r²SCAN at the lower cutoff and with no new search. Some bare vacancies then gave their electrons to the band, and fell by 0.4 to 1.5 eV (30% of r²SCAN's gap or more), so the small cell can hold forms that a film wouldn't. They were all three neutral ones whose filled level lay within 0.3 eV of the conduction edge, three of 13 from there to 0.7, and seven of nine at +1 within 0.6, but none of 13 deeper forms. With electrons kept at the defect, 39 levels moved by 0.05 eV (root mean square; 4% of that gap), and 81 formation energies by 0.06, but 20 others, in which more than five atoms move over 0.5 Å, by 0.18 (15%). At the same structures, 16 r²SCAN levels differed in VASP by 0.04 eV, and 40 formation energies by 0.07 (root mean squares; 3 and 5% of the gap). From each method's conduction edge, 29 levels lay on average 0.57 eV higher in r²SCAN than in the RPA with G₀W₀'s edge, and 0.40 higher in HSE06 (19 and 14% of G₀W₀'s gap). DD-PBE0's and HISS's differed from the RPA's by 2 and 5% of it (root mean squares), though their gaps are 17% wider. Those tests were made before starts that rearrange the film were added at −1. With about twice the starts, that form's energy then stayed within 0.05 eV at 11 of 16 sites, fell at two, by up to 0.7 eV (about half of r²SCAN's gap), and rose at three, by up to 0.5. In cells eight times as large, 20 forms with two electrons trapped beside one H were relaxed again too. Five of the nine whose filled level lay over r²SCAN's conduction edge or within 0.3 eV of it gave them to the band, but none of 11 deeper ones. With their electrons kept, their levels moved by 0.05 eV (root mean square; 3% of r²SCAN's gap). ", "lab_check": "We found no measured thermodynamic level or formation energy of this defect in an amorphous film, so those and their trends with composition are unchecked. In crystalline ZnO, r²SCAN makes H on an O site a shallow donor, as is observed. Five of hydrogen's harmonic wavenumbers in crystalline ZnO and In₂O₃ were 5.3% from measured ones in r²SCAN (root mean square, with the stretches' anharmonicity taken out), which just misses our bar of 5%. This defect's two were 8% low and 5% high. HSE06's gap of amorphous InGaZnO₄ is 21% under measured ones, and DD-PBE0's and HISS's are 8 to 9% over.", "cell": {"atoms": "In24 Ga24 Zn24 O96", "side_Å": 13.34, "film's_density_g/cm³": 5.24}, "site": "cell 8, site 75 (Ga2Zn), an O that was chosen at random, apart from its cell's others", "that_O_in_the_perfect_film": {"its_metals_(and_how_many_O_each_has)": "Ga at 1.81 Å (4 O), Ga at 1.86 Å (4 O), Zn at 2.00 Å (4 O)", "Bader_charge_e": -1.32, "electron's_potential_energy_over_the_mean_at_O_eV": 0.15, "atoms_within_3.5_Å_xyz": "O 0.00 0.00 0.00; Ga 1.54 -0.17 0.94; Ga -0.56 -0.70 -1.63; Zn -1.83 0.53 0.62; O -2.35 -0.39 -1.17; O 2.55 -1.44 -0.01; O -1.85 2.42 0.14; O 1.33 -0.66 2.66; O 0.03 0.21 -3.07; O -0.22 -2.50 -1.83; O 2.79 1.22 1.13; O -2.60 -0.24 2.22"}, "cell's_gap_eV": {"r²SCAN": 1.46, "HSE06": 2.59, "DD-PBE0": 3.84, "HISS": 3.47, "HSE06, relaxed": 2.65}, "calculated_static_permittivity_in_the_correction": 10.0, "charges": [{"charge": "+1", "starting_structures": "26", "hydrogen_is": "H on metal", "hydrogen": [{"nearest_O_Å": 2.717, "its_metals": "Ga at 1.65 Å (3 O), Ga at 1.84 Å (3 O)", "Bader_charge_e": -0.44}], "from_the_chosen_site_Å": 0.25, "film's_change": {"furthest_move": "Zn by 1.36 Å", "move_over_0.5_Å": "1 Zn and 2 O", "bonds_broken": "2 In–O and 2 Zn–O", "bonds_made": "2 In–O, 1 Ga–O and 2 Zn–O"}, "atoms_within_3.5_Å_xyz": "H 0.00 0.00 0.00; Ga 1.27 -0.20 1.03; Ga -0.92 -0.68 -1.45; O 2.27 -1.49 0.10; O -2.63 -0.46 -0.87; O -0.25 0.28 -2.81; O -0.45 -2.44 -1.58; O 0.90 -0.69 2.73; O 2.49 1.18 1.25; O -1.97 2.39 0.18", "H's_wavenumbers_cm⁻¹": [1635, 788, 622], "formation_energy_eV": {"r²SCAN": 2.93, "HSE06": 3.05, "DD-PBE0": 3.61, "HISS": 3.65, "HSE06, relaxed": 3.09}, "of_which_the_images'_correction_in_r²SCAN_eV": 0.12, "a_lower_form_one_hop_away": {"hop": "from H on metal to a hydroxyl", "barrier_in_r²SCAN_eV": 1.41, "formation_energy_eV": {"r²SCAN": 2.81, "HSE06": 2.84, "DD-PBE0": 3.4, "HISS": 3.47, "HSE06, relaxed": 2.88}}, "to_add_for_a_free_energy_eV": {"for its H, against 0.05 bar of H₂": {"100 °C": 0.3}, "note": "Those two gases can't be in equilibrium together. In H₂, water sets a far lower potential for O, which wasn't calculated."}}, {"charge": "0", "starting_structures": "10, of which 6 gave electrons to the conduction band", "hydrogen_is": "H on metal", "hydrogen": [{"nearest_O_Å": 2.65, "its_metals": "Ga at 1.64 Å (3 O), Ga at 1.84 Å (3 O)", "Bader_charge_e": -0.47}], "trapped_electrons": {"of_the_highest_filled_level": "In with 3 O has 43% (and gains 0.57 e)"}, "from_the_chosen_site_Å": 0.19, "film's_change": {"furthest_move": "In by 2.21 Å", "move_over_0.5_Å": "1 In, 6 Zn and 7 O", "bonds_broken": "4 In–O and 3 Zn–O", "bonds_made": "2 In–O, 1 Ga–O and 5 Zn–O"}, "trapped_electrons'_Kohn–Sham_level_eV": {"r²SCAN": -0.4, "HSE06": -0.93, "DD-PBE0": -2.01, "HISS": -1.44, "HSE06, relaxed": -0.95}, "formation_energy_eV": {"r²SCAN": 4.81, "HSE06": 4.87, "DD-PBE0": 5.03, "HISS": 5.44, "HSE06, relaxed": 4.88}}, {"charge": "−1", "starting_structures": "57, of which 29 gave electrons to the conduction band, 2 trapped their charge elsewhere in the film and 2 went to another place or bonding", "hydrogen_is": "H on metal", "hydrogen": [{"nearest_O_Å": 2.592, "its_metals": "Ga at 1.69 Å (3 O), Ga at 1.82 Å (2 O)", "Bader_charge_e": -0.47}], "trapped_electrons": {"of_the_highest_filled_level": "Ga with 2 O has 19% (and gains 0.80 e), In with 3 O has 16% (and gains 0.53 e)", "closest_of_those_metals": "Ga–In at 2.61 Å, against 5.46 in the perfect film"}, "from_the_chosen_site_Å": 0.22, "film's_change": {"furthest_move": "Zn by 1.60 Å", "move_over_0.5_Å": "4 Zn, 1 Ga, 1 In and 3 O", "bonds_broken": "4 In–O, 1 Ga–O and 5 Zn–O", "bonds_made": "1 Ga–O and 4 Zn–O"}, "atoms_within_3.5_Å_xyz": "H 0.00 0.00 0.00; Ga -0.77 -0.53 -1.41; Ga 0.45 -1.22 1.27; O 2.10 -1.49 0.28; O -2.53 -0.37 -1.00; O -0.35 -2.33 -1.58; O -0.08 0.28 -2.85; O 1.08 -0.38 2.75; Zn 2.98 0.11 -0.17; O -1.83 2.43 0.21; Zn -3.01 1.18 1.22", "H's_wavenumbers_cm⁻¹": [1442, 1031, 698], "trapped_electrons'_Kohn–Sham_level_eV": {"r²SCAN": -1.04, "HSE06": -1.8, "DD-PBE0": -2.94, "HISS": -2.46, "HSE06, relaxed": -1.83}, "formation_energy_eV": {"r²SCAN": 4.77, "HSE06": 4.28, "DD-PBE0": 3.85, "HISS": 4.26, "HSE06, relaxed": 4.25}, "of_which_the_images'_correction_in_r²SCAN_eV": 0.08, "to_add_for_a_free_energy_eV": {"note": "Those two gases can't be in equilibrium together. In H₂, water sets a far lower potential for O, which wasn't calculated."}}], "level_(+1/−1)_from_the_conduction_edge_eV": {"r²SCAN": 0.92, "HSE06": 0.62, "DD-PBE0": 0.12, "HISS": 0.31, "HSE06, relaxed": 0.58}, "that_level_with_the_lower_forms_one_hop_away_eV": {"r²SCAN": 0.98, "HSE06": 0.72, "DD-PBE0": 0.22, "HISS": 0.4, "HSE06, relaxed": 0.68}, "stable_charge_at_the_conduction_edge,_before_any_hop": {"r²SCAN": "+1", "HSE06": "+1", "DD-PBE0": "+1", "HISS": "+1", "HSE06, relaxed": "+1"}, "those_methods_agree_on_it": true, "formation_energy_of_this_site's_vacancy_with_no_H,_before_any_settling_elsewhere,_by_charge_eV": {"+2": {"r²SCAN": 4.28, "HSE06": 4.6, "DD-PBE0": 5.67, "HISS": 5.54, "HSE06, relaxed": 4.68}, "0": {"r²SCAN": 3.48, "HSE06": 3.37, "DD-PBE0": 3.49, "HISS": 3.82, "HSE06, relaxed": 3.38}}, "energy_of_filling_it_from_H₂,_for_each_H,_with_electrons_at_the_conduction_edge_eV": {"from charge 0 to +1": {"r²SCAN": -0.55, "HSE06": -0.32, "DD-PBE0": 0.12, "HISS": -0.17, "HSE06, relaxed": -0.29}, "from charge +2 to +1": {"r²SCAN": -1.35, "HSE06": -1.55, "DD-PBE0": -2.06, "HISS": -1.88, "HSE06, relaxed": -1.59}}, "notes": ["At charge 0, in r²SCAN, the highest filled level lies over the conduction edge or within 0.6 eV of it, so in a larger cell the band may take its electrons."], "note_on_the_runs": "A run of rough relaxations has up to four, with the time of all and the steps of the longest.", "run_times": ["rough r²SCAN relaxations of a search, in our DFT code, 13 runs (168 atoms): 48 to 673 s each on 8 vCPUs (AMD EPYC).", "relaxations with a learned potential, and not DFT, 2 runs (168 atoms): 3 to 5 s each on one shared H100.", "rough r²SCAN relaxations of a search, in our DFT code, 30 runs (168 atoms): 274 to 4,697 s each on 4 vCPUs (AMD EPYC, Intel Xeon).", "r²SCAN relaxation and single point, in our DFT code, 5 runs (168 atoms): 228 to 668 s each on 8 vCPUs (AMD EPYC, Intel Xeon).", "single points in HSE06, DD-PBE0, HISS, with the search for lower states, in our DFT code, 2 runs (168 atoms): 45 to 56 s each on one H200.", "HSE06 relaxation and single point, in our DFT code, 3 runs (168 atoms): 25 to 48 s each on one H100.", "r²SCAN force constants by finite differences, in our DFT code, 3 runs (168 atoms): 313 to 406 s each on 8 vCPUs (AMD EPYC, Intel Xeon).", "single points in HSE06, DD-PBE0, HISS, with the search for lower states, in our DFT code, 2 runs (168 atoms): 54 to 81 s each on one H100.", "the molecule O₂ in each method, in our DFT code (2 atoms): 46 s on one H200.", "the molecule H₂ in each method, in our DFT code (2 atoms): 47 s on one H200.", "HSE06 relaxation and single point, in our DFT code (168 atoms): 22 s on one H200.", "single points in r²SCAN, HSE06, DD-PBE0, HISS, with the search for lower states, in our DFT code (168 atoms): 135 s on one H200.", "single points in HSE06, with the search for lower states, in our DFT code (168 atoms): 37 s on one H200."]}